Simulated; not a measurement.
{"formula": "Sr3Pt2Zn9", "space_group": "Immm", "property": "Bader charges", "method": {"name": "r²SCAN, with Bader's analysis of the density", "program": "our DFT code", "known_error": "In our tests on over 100 crystals, our DFT code's and VASP's mean charges of an element differed by 0.01 e in the median, and by about 0.3 e at most, in perchlorates, where our DFT code's match a calculation with all the electrons."}, "notes": ["Sites are numbered by element in the order of the structure's list, and are given only where an element's atoms differ by 0.05 e or more.", "A Bader charge is not an oxidation state: in a salt it's usually smaller, and in an alloy it also counts how the atoms share the space.", "Our own script averages the atoms' charges, and gives any maximum of the density on a bond between two like atoms of a non-metal or metalloid to those atoms.", "Electrons between the atoms, as in an electride, count as an atom's unless the density has a maximum there.", "The values leave out spin–orbit coupling."], "values": {"mean_charges_e": {"Sr": 1.34, "Pt": -1.25, "Zn": -0.17}, "charges_of_unlike_sites_e": {"Sr1": 1.39, "Sr2": 1.32, "Zn1": -0.05, "Zn2": -0.13, "Zn3": -0.25}, "mean_basin_volumes_Å3": {"Sr": 18.4, "Pt": 25.5, "Zn": 18.7}}, "structure": {"cell": {"a": 4.39, "b": 9.545, "c": 13.101}, "sites": [["Sr", "2a", 0, 0, 0], ["Sr", "4i", 0, 0, 0.3098], ["Pt", "4h", 0, 0.216, 0.5], ["Zn", "2d", 0.5, 0, 0.5], ["Zn", "8l", 0, 0.2847, 0.1169], ["Zn", "8l", 0, 0.3462, 0.3271]], "relaxed_in": "r²SCAN", "starting_structure": "a calculated one from the Alexandria database"}, "ground_state": {"method": "r²SCAN", "program": "our DFT code", "energy_above_hull_meV_per_atom": 70, "magnetic_order": "none"}, "run_times": {"this_property": ["Our DFT code, r²SCAN single point with Bader charges (14 atoms, 324 k-points): 18 s on 16 vCPUs (AMD EPYC)."]}}